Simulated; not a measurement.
{"formula": "Ca2V3O8", "space_group": "P6_3", "property": "relaxed structure and formation energy", "method": {"name": "r²SCAN+U (U = 1 eV on V)", "program": "dft", "known_error": "On oxides and halides with a U in our tests, it missed measured formation enthalpies by 0.03 eV per atom and volumes by 1% on average. Its competing phases and elements may have used any of our builds. Put on one zero, their energies agreed within 0.13 meV per atom in nine of ten, but about one magnetic run in fifty ended in another state."}, "notes": ["A learned potential took the relaxation's first steps, and DFT finished it. No distortion of lower symmetry was looked for, except any that an order of spins or orbitals brings, so the crystal may be unstable against one.", "The hull is built from a list of measured and predicted phases of these elements, in the same method. Most of those were relaxed by a learned potential and then loosely by DFT, which in a few left the potential's cell as it was.", "The energies of the metals with a U, and of O₂, F₂ and Cl₂, each have a shift that is fitted to measured formation enthalpies.", "A label such as Ca1 counts that element's sites, in the structure's order.", "The formation energy is relative to fcc Ca, V's fitted energy and O₂'s fitted energy.", "The relaxed crystal is itself among the listed phases, one from the Materials Project.", "Its gap is called direct or indirect in the zone of the magnetic cell, which is twice as large as the crystal's primitive cell and folds its bands.", "In our tests on six oxides and oxyhalides of Ti or V with one d electron, the gap in r²SCAN with a U was 0.1 to 0.7 eV too narrow in three, but about 0.8 too wide in the three whose measured gaps are only 0.1 to 0.2 eV.", "r²SCAN+U can choose the wrong magnetic order, or give one to a crystal that really has none.", "A U can give moments to a compound with one d electron that really has none, as it does the metal SrVO₃, and VO₂, whose ions really pair."], "caution": "Some of these results are doubtful; see the notes after them.", "values": {"formation_energy_eV_per_atom": -2.736, "energy_above_hull_meV_per_atom": 129, "band_gap_eV": 1.43, "gap_is_direct": false, "least_direct_gap_eV": 1.52, "density_g_per_cm3": 3.71, "volume_Å3_per_atom": 12.44, "magnetic_order": "antiferromagnetic", "kind_of_order_is_decided_in_this_method": true, "net_moment_μB_per_formula_unit": 0.0, "dimensions_of_bonding": 3, "is_polar": true, "nearest_neighbours_Å": {"V–O": 1.77, "Ca–O": 2.16}, "neighbours": {"Ca1": "4 O (3 at 2.16 and 1 at 2.23 Å) [CaO₄ tetrahedron, angles 103 to 116°]", "Ca2": "6 O (3 at 2.32 and 3 at 2.36 Å)", "V": "6 O at 1.77 to 2.05 Å [VO₆ octahedron, uneven bonds, angles 79 to 102°]", "O1": "3 V at 1.98 Å", "O2": "3 V at 2.03 Å and 1 Ca at 2.23 Å", "O3": "2 V at 1.96 Å and 2 Ca at 2.16 and 2.36 Å", "O4": "2 V at 1.77 and 2.05 Å (100° apart) and 1 Ca at 2.32 Å"}, "shortest_distances_of_other_pairs_Å": {"V–V": 2.92, "Ca–V": 3.38, "Ca–Ca": 3.55}, "lowest_mixture_of_other_formulas": [{"formula": "CaV2O5", "space_group": "Pmmn", "share_of_atoms": 0.615, "formation_energy_eV_per_atom": -2.814, "structure_is_from": "the Materials Project"}, {"formula": "CaVO3", "space_group": "P2_1/c", "share_of_atoms": 0.385, "formation_energy_eV_per_atom": -2.946, "structure_is_from": "the Materials Project"}], "energy_above_that_mixture_meV_per_atom": 129}, "structure": {"cell": {"a": 5.962, "c": 10.506}, "sites": [["Ca", "2b", "1/3", "2/3", 0], ["Ca", "2b", "1/3", "2/3", 0.4158], ["V", "6c", 0.1484, 0.3265, 0.6904], ["O", "2a", 0, 0, 0.091], ["O", "2b", "1/3", "2/3", 0.7876], ["O", "6c", 0.0429, 0.5347, 0.589], ["O", "6c", 0.137, 0.8284, 0.2832]], "relaxed_in": "r²SCAN+U (U = 1 eV on V)", "before_relaxation": {"source": "a calculated one from the Alexandria database", "space_group": "P6_3", "cell": {"a": 6.068, "c": 10.566}, "sites": [["Ca", "2b", "1/3", "2/3", 0], ["Ca", "2b", "1/3", "2/3", 0.4073], ["V", "6c", 0.1603, 0.3269, 0.6857], ["O", "2a", 0, 0, 0.0868], ["O", "2b", "1/3", "2/3", 0.7863], ["O", "6c", 0.0456, 0.538, 0.5825], ["O", "6c", 0.1395, 0.8291, 0.2766]]}}, "notes_on_the_results": {"notes": ["Through its 4 O, Ca1 shares corners with 3 Ca (Ca–O–Ca 104°) and 9 V. Through its 6 O, Ca2 shares edges with 3 V, and corners with 3 Ca (Ca–O–Ca 104°) and 6 V. Through its 6 O, V shares edges with 1 Ca and 4 V, and corners with 5 Ca.", "Another structure of this formula, one from the Materials Project in space group C2/m, lies 106 meV per atom below the crystal. That structure has a formation energy of −2.842 eV per atom and 12.0 Å³ per atom, and is listed with 13 atoms in its primitive cell. On its own mesh of k-points, that structure's gap is 1.0 eV in r²SCAN+U (a full calculation may find another magnetic order, and a gap that differs by about 1 eV).", "Occupations of the d shells' natural orbitals, out of 1 for each spin, with U = 1 eV on V: V, majority 0.98, 0.37, 0.29, 0.26, 0.20 and minority 0.32, 0.28, 0.20, 0.17, 0.10.", "The electrons with a U may settle in several states, and this is the lowest that a search found in this cell."]}, "run_times": {"relaxation_and_ground_state": ["The learned potential PET-OMat, first guess at the structure, which DFT may not use (26 atoms): 11 s on 4 vCPUs (AMD EPYC).", "r²SCAN+U single point, 5 runs (26 atoms): from 14 s (48 k-points, light settings) to 41 s (48 k-points, spin-polarised) on 4 vCPUs (AMD EPYC), summing to 2.5 min.", "r²SCAN+U single point, 16 runs (spin-polarised): from 13 s (26 atoms, 48 k-points, light settings) to 2.5 min (52 atoms, 96 k-points) on 16 vCPUs, summing to 11 min.", "r²SCAN+U search for the lowest filling of the orbitals, 2 runs (spin-polarised, light settings): 56 s (52 atoms, 4 k-points) and 2.3 min (26 atoms, 18 k-points) on 4 vCPUs (AMD EPYC).", "r²SCAN+U relaxation, 3 runs (26 atoms, spin-polarised): from 35 s (48 k-points, 11 steps) to 42 s (192 k-points, 2 steps) on 16 vCPUs (AMD EPYC), summing to 1.9 min.", "r²SCAN+U single point with band energies, 2 runs (52 atoms, 96 k-points, spin-polarised): 3.1 min (bands at 20 k-points) and 5.1 min (bands at 68 k-points) on 16 vCPUs (AMD EPYC).", "Together these used 5.9 vCPU-hours."]}}